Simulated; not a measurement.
{"material": "amorphous Si₆₄Zn₂₃Zr₁₃ oxide", "nominal_atomic_percent": {"O": 63.9, "Si": 23.1, "Zn": 8.3, "Zr": 4.69}, "how_its_cells_were_made": "The learned potential PET-MAD-S 1.6 cooled 6 melts of about 100 atoms (starting temperature 3900 to 4400 K) at 85 to 96 K/ps, with its pressure corrected to DFT's, to 45% of their starting temperature, and then to 300 K in a few ps. VASP, in r²SCAN+rVV10 without spin, then relaxed each glass's atoms and volume at 0 K. Springs kept the hot anions from pairing. So fast a quench leaves more disorder than a real glass has, and the composition may really crystallise or unmix.", "cell": "Number 2 of 6. One cell's values scatter about the glass's.", "atoms_in_the_cell": {"O": 63, "Si": 23, "Zn": 9, "Zr": 4}, "structure": {"method": "A learned potential's quench, last relaxed in r²SCAN+rVV10 by our DFT code.", "cubic_cell_side_angstrom": 10.961, "positions_angstrom": {"O": [[1.16, 10.08, 1.91], [5.33, 7.95, 10.86], [4.04, 0.35, 6.36], [10.21, 5.06, 6.6], [9.21, 2.84, 9.95], [7.93, 8.25, 10.47], [0.27, 6.63, 8.67], [6.54, 0.93, 5.96], [5.52, 3.54, 2.44], [0.01, 0.61, 7.99], [8.94, 5.29, 10.92], [9.37, 10.57, 6.28], [6.36, 10.43, 10.82], [10.1, 6.05, 3.73], [3.78, 0.15, 1.95], [4.44, 1.38, 10.71], [5.47, 0.45, 8.5], [7.84, 5.47, 5.71], [10.61, 7.55, 0.52], [0.04, 8.39, 3.7], [1.03, 3.32, 7.36], [1.67, 3.35, 2.44], [2.81, 7.09, 10.36], [7.91, 2.99, 7.61], [7.69, 3.23, 3.99], [0.91, 7.1, 5.87], [9.82, 9.18, 8.51], [3.37, 9.65, 10.46], [6.03, 6.95, 6.85], [10.38, 3.47, 1.23], [2.45, 4.74, 9.07], [5.99, 9.52, 6.86], [2.52, 0.98, 8.84], [1.66, 2.37, 0.03], [5.39, 5.25, 4.99], [3.39, 4.41, 3.99], [2.38, 9.61, 4.24], [5.36, 10.17, 3.82], [7.89, 3.17, 1.36], [3.94, 8.26, 5.88], [4.16, 1.59, 4.03], [6.36, 1.21, 2.61], [8.47, 6.43, 8.18], [1.68, 9.59, 7.75], [6.58, 5.95, 2.17], [6.85, 8.68, 1.87], [0.97, 4.02, 4.89], [2.0, 1.69, 5.56], [9.41, 7.48, 5.86], [8.67, 0.57, 3.98], [1.27, 5.03, 0.38], [3.06, 5.43, 6.46], [10.3, 2.03, 5.54], [8.46, 0.57, 8.62], [1.71, 5.96, 2.98], [0.94, 10.57, 10.23], [0.23, 10.91, 4.32], [6.84, 2.02, 9.96], [3.86, 4.99, 0.49], [4.31, 8.15, 8.47], [4.22, 3.07, 6.13], [4.64, 7.33, 2.8], [6.78, 7.48, 4.31]], "Si": [[1.01, 3.51, 0.96], [8.11, 2.15, 8.95], [6.91, 2.77, 2.58], [2.63, 5.48, 10.5], [9.03, 3.72, 0.34], [3.95, 8.23, 10.04], [10.64, 7.22, 4.79], [0.97, 9.76, 3.47], [9.01, 6.1, 6.74], [5.59, 0.12, 6.96], [6.49, 6.35, 5.45], [5.78, 0.81, 10.05], [3.61, 1.69, 5.51], [5.04, 8.21, 7.05], [4.88, 0.55, 3.01], [6.3, 7.43, 2.72], [1.8, 4.49, 3.57], [1.31, 10.9, 8.68], [6.64, 8.88, 0.22], [9.87, 0.51, 5.01], [4.01, 4.58, 5.53], [9.6, 10.66, 7.9], [0.77, 2.71, 5.88]], "Zn": [[7.09, 10.71, 4.37], [2.62, 9.67, 6.14], [0.39, 9.21, 0.39], [2.11, 2.82, 9.01], [4.03, 8.71, 3.95], [0.26, 8.24, 7.56], [0.23, 6.58, 1.98], [8.83, 4.73, 4.01], [7.57, 2.57, 5.85]], "Zr": [[2.77, 0.44, 0.24], [4.64, 5.23, 2.26], [1.16, 5.44, 7.32], [9.34, 6.98, 9.91]]}}, "density": {"method": "The volume that VASP's r²SCAN+rVV10 gave after the learned potential's quench.", "known_error": "It was 4% from the measured density (root mean square) in 45 oxide glasses and dense films.", "g_per_cm3": 3.29}, "thermal_conductivity": {"method": "Calculated by the harmonic theory of Allen and Feldman, in r²SCAN+rVV10 without spin, by our plane-wave PAW DFT code. That relaxed the cell's atoms again at its volume, to 0.003 eV/Å, and found its force constants by perturbation theory, at 500 eV and Γ. They were interpolated to 4×4×4 wavevectors, with the long-ranged forces of the Born charges. A mode's diffusivity sums its couplings to the others by the heat flux, and we gave that sum's delta function a Gaussian's standard deviation of 1.4 meV, which is four spacings of the lower half of the modes. The modes have Bose–Einstein statistics, and the structure is frozen at every temperature. Anharmonicity, the long free paths of sound waves, any electrons' heat and a film's interfaces are left out.", "known_error": "It usually reads low, and it failed its check on films. For about 55 bulk oxide glasses at room temperature, it gave a median 0.8 of the measured value, and 0.65 to 1.1 for eight in ten. About a quarter of those were measured as diffusivities, which we multiplied by our own heat capacities. For 19 oxide and nitride films the median was 0.8 too, but that range was 0.5 to 1.6, and it predicted the changes between one laboratory's films no better than assuming none. In–Zn and In–Ga–Zn oxides read 0.45 to 0.75, and no oxide of Hf or Zr could be checked. Other temperatures are nearly unchecked, and the cold values can be much lower still, as Si₃N₄'s was at 100 K.", "cautions": ["Some of these results are doubtful; see the notes after them."], "at_300_k_w_per_m_k": 0.751, "along_x_y_and_z_at_300_k_w_per_m_k": [0.724, 0.717, 0.811], "by_temperature_w_per_m_k": {"100 K": 0.407, "150 K": 0.542, "200 K": 0.634, "250 K": 0.701, "300 K": 0.751, "400 K": 0.82, "500 K": 0.864, "600 K": 0.893}, "notes_on_the_results": {"cautions": ["In this cell, some interpolated modes away from Γ are imaginary, and are left out."]}}, "dielectric_response": {"method": "Perturbation theory in r²SCAN+rVV10 by our DFT code, on a shifted 2×2×2 mesh, with the ions' part from the harmonic modes at Γ. One soft mode can dominate that part in a cell.", "known_error": "These weren't themselves checked against measurements. In 356 oxide cells both constants were a median 2% above those of a method in VASP, whose static constant erred by about 25% against measured oxides. That one was 1.6 to 1.8 times too high for five of nine films with much La or Zr, and only 0.4 to 0.6 of the four highest measured constants, those of Nb₂O₅, SrTa₂O₆, LaLuO₃ and a bismuth borate.", "electronic_dielectric_constant": 2.73, "static_dielectric_constant": 9.16, "mean_born_charges_e": {"O": -1.79, "Si": 3.31, "Zn": 2.0, "Zr": 4.6}}, "run_times": ["r²SCAN+rVV10 relaxation, perturbation theory with a field and Allen–Feldman sums in our DFT code (99 atoms): 514 s on 16 vCPUs (AMD EPYC)."]}